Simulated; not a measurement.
{"formula": "C16H20CuN14", "space_group": "P-1", "property": "magnetic ground state among collinear orders", "method": {"name": "r²SCAN+rVV10", "program": "dft", "known_error": "On insulators without a U in our tests, it told rightly whether a magnet has a net moment or is an antiferromagnet in 124 of 135, missed measured ordered moments by 0.4 μB on average, and gave an order to 9 of 22 that really have none. Its competing phases and elements may have used any of our builds. Put on one zero, their energies agreed within 0.13 meV per atom in nine of ten, but about one magnetic run in fifty ended in another state."}, "notes": ["The moments are spins alone, and a site's is that within a sphere whose radius is about 0.4 of its atom's shortest bond.", "A label such as N2 counts that element's sites, in the structure's order.", "Without a U, the gap in r²SCAN+rVV10 of a compound with moments on an open d shell can be several times too narrow."], "caution": "Some of these results are doubtful; see the notes after them.", "structure": {"cell": {"a": 6.364, "b": 8.331, "c": 9.157, "alpha": 68.68, "beta": 80.16, "gamma": 83.18}, "sites": [["Cu", "1a", 0, 0, 0], ["C", "2i", 0.0378, 0.1808, 0.6776], ["C", "2i", 0.1437, 0.9266, 0.2879], ["C", "2i", 0.1545, 0.6976, 0.8315], ["C", "2i", 0.2514, 0.5915, 0.0847], ["C", "2i", 0.2987, 0.3693, 0.5633], ["C", "2i", 0.2982, 0.2868, 0.7446], ["C", "2i", 0.3724, 0.1224, 0.1308], ["C", "2i", 0.413, 0.0723, 0.305], ["N", "2i", 0.1082, 0.3016, 0.5416], ["N", "2i", 0.1391, 0.1558, 0.797], ["N", "2i", 0.1375, 0.7148, 0.7009], ["N", "2i", 0.1542, 0.7003, 0.9709], ["N", "2i", 0.2022, 0.0131, 0.1389], ["N", "2i", 0.2489, 0.9493, 0.3916], ["N", "2i", 0.3286, 0.5063, 0.1974], ["H", "2i", 0.0584, 0.3233, 0.4356], ["H", "2i", 0.2278, 0.8763, 0.5101], ["H", "2i", 0.2486, 0.3818, 0.8023], ["H", "2i", 0.2837, 0.5097, 0.5225], ["H", "2i", 0.319, 0.2586, 0.082], ["H", "2i", 0.3917, 0.1847, 0.3415], ["H", "2i", 0.4404, 0.3305, 0.495], ["H", "2i", 0.4544, 0.2297, 0.7769], ["H", "2i", 0.4272, 0.9889, 0.6768], ["H", "2i", 0.5154, 0.0995, 0.0545]], "relaxed_in": "r²SCAN+rVV10", "starting_structure": "a measured one from the Crystallography Open Database"}, "values": {"magnetic_order": "ferromagnetic", "kind_of_order_is_decided_in_this_method": false, "net_moment_μB_per_formula_unit": 1.0, "magnetisation_T": 0.026, "site_moments_μB": {"Cu": 0.66, "N2": 0.05, "N5": 0.05}}, "ground_state": {"method": "r²SCAN+rVV10", "program": "dft", "energy_above_hull_meV_per_atom": 221}, "notes_on_the_results": {"notes": ["The lowest orders that were compared lie within 1 meV per magnetic atom of each other, so in this method the crystal would order only below about 10 K, if at all, unless other pairs of spins couple more strongly.", "Its volume ends 6% smaller than in the measured structure from which it began. The calculation leaves out thermal and zero-point expansion.", "The magnetic order is undecided, since the lowest states are too close to rank with confidence. One of them has opposed spins and no net moment, and the values are for another.", "This is the lowest state found from nine collinear starts. With the full k-points, and relaxed only where that promised a gain, the best other state, in which the share of Cu–Cu pairs that are opposed is none at 6.36 Å, none at 8.33 Å and all at 9.16 Å, lies within 0.1 meV per Cu of it. The gap depends on the order: in r²SCAN+rVV10 and on the same k-points, another state, with opposed spins and no net moment, has a gap that is 0.06 eV wider."]}}